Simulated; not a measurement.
{"formula": "Sc11Ir4Ga9", "space_group": "Cmmm", "property": "relaxed structure and formation energy", "method": {"name": "r²SCAN", "program": "dft", "known_error": "On alloys and other crystals with few anions or none in our tests, it missed measured formation enthalpies by 0.05 eV per atom and volumes by 1.5% on average. Its competing phases and elements may have used any of our builds. Put on one zero, their energies agreed within 0.13 meV per atom in nine of ten, but about one magnetic run in fifty ended in another state."}, "notes": ["A learned potential took the relaxation's first steps, and DFT finished it. No distortion of lower symmetry was looked for, except any that an order of spins or orbitals brings, so the crystal may be unstable against one.", "The values with spin–orbit coupling rest on a further run, with no atom moved. All the others leave it out.", "The hull is built from a list of measured and predicted phases of these elements, in the same method. Most of those were relaxed by a learned potential and then loosely by DFT, which in a few left the potential's cell as it was.", "In our tests the cohesive energies of 22 transition metals missed by 0.4 eV per atom on average, and a compound carries its elements' errors in proportion.", "The states at the Fermi level are averaged over about 0.1 eV.", "A label such as Sc1 counts that element's sites, in the structure's order.", "The formation energy is relative to hcp Sc (ferromagnetic in r²SCAN, unlike the real metal; the moments lower that metal by about 40 meV per Sc atom), fcc Ir and α-Ga.", "Our list of phases has no other structure of this formula, so none was compared."], "structure": {"cell": {"a": 13.391, "b": 20.136, "c": 3.258}, "sites": [["Sc", "2a", 0, 0, 0], ["Sc", "4g", 0.3044, 0, 0], ["Sc", "4i", 0, 0.1627, 0], ["Sc", "4i", 0, 0.3725, 0], ["Sc", "8p", 0.2346, 0.1739, 0], ["Ir", "8q", 0.1585, 0.3964, 0.5], ["Ga", "2c", 0.5, 0, 0.5], ["Ga", "8q", 0.1024, 0.2654, 0.5], ["Ga", "8q", 0.1434, 0.0708, 0.5]], "relaxed_in": "r²SCAN", "before_relaxation": {"source": "a calculated one from the Alexandria database", "space_group": "Cmmm", "cell": {"a": 13.308, "b": 19.977, "c": 3.38}, "sites": [["Sc", "2a", 0, 0, 0], ["Sc", "4g", 0.3042, 0, 0], ["Sc", "4i", 0, 0.1648, 0], ["Sc", "4i", 0, 0.3716, 0], ["Sc", "8p", 0.238, 0.1726, 0], ["Ir", "8q", 0.1563, 0.3978, 0.5], ["Ga", "2c", 0.5, 0, 0.5], ["Ga", "8q", 0.1052, 0.2643, 0.5], ["Ga", "8q", 0.1417, 0.0719, 0.5]]}}, "values": {"formation_energy_eV_per_atom": -0.8, "energy_above_hull_meV_per_atom": 37, "cohesive_energy_eV_per_atom": 4.9, "band_gap_eV": 0.0, "states_at_fermi_level_per_eV_per_atom": 0.45, "unenhanced_sommerfeld_coefficient_mJ_per_K2_per_mol_of_atoms": 1.07, "density_g_per_cm3": 7.15, "volume_Å3_per_atom": 18.3, "magnetic_order": "none", "formation_energy_with_spin_orbit_eV_per_atom": -0.794, "band_gap_with_spin_orbit_eV": 0.0, "states_at_fermi_level_with_spin_orbit_per_eV_per_atom": 0.44, "dimensions_of_bonding": 3, "is_polar": false, "nearest_neighbours_Å": {"Sc–Ir": 2.59, "Ir–Ga": 2.73, "Sc–Ga": 2.89}, "neighbours": {"Sc1": "8 Ga at 2.89 Å and 4 Sc (2 at 3.26 and 2 at 3.28 Å) [cuboctahedron]", "Sc2": "4 Ir at 2.69 Å, 6 Ga (4 at 3.06 and 2 at 3.08 Å) and 2 Sc at 3.26 Å", "Sc3": "8 Ga (4 at 2.97 and 4 at 3.12 Å) and 5 Sc (2 at 3.15, 2 at 3.26 and 1 at 3.28 Å)", "Sc4": "4 Ir at 2.72 Å, 6 Ga (4 at 3.03 and 2 at 3.04 Å) and 2 Sc at 3.26 Å", "Sc5": "2 Ir at 2.59 Å (78° apart), 6 Ga (2 at 2.91, 2 at 2.98 and 2 at 3.03 Å) and 4 Sc (1 at 3.09, 1 at 3.15 and 2 at 3.26 Å)", "Ir": "6 Sc (2 at 2.59, 2 at 2.69 and 2 at 2.72 Å) and 3 Ga (1 at 2.73, 1 at 2.74 and 1 at 2.98 Å)", "Ga1": "4 Ir at 2.98 Å, 8 Sc (4 at 3.04 and 4 at 3.08 Å) and 2 Ga at 3.26 Å", "Ga2 and Ga3": "1 Ir at 2.73 to 2.74 Å, 3 Ga (1 at 2.74 to 2.85 and 2 at 3.26 Å) and 8 Sc at 2.89 to 3.12 Å [distorted anticuboctahedron]"}, "shortest_distances_of_other_pairs_Å": {"Ir–Ir": 3.26}, "lowest_mixture_of_other_formulas": [{"formula": "ScGa", "space_group": "Cmcm", "share_of_atoms": 0.472, "formation_energy_eV_per_atom": -0.683, "structure_is_from": "the Materials Project"}, {"formula": "ScIr", "space_group": "Pm-3m", "share_of_atoms": 0.278, "formation_energy_eV_per_atom": -1.122, "structure_is_from": "the Materials Project"}, {"formula": "Sc3IrGa5", "space_group": "P-62m", "share_of_atoms": 0.25, "formation_energy_eV_per_atom": -0.812, "structure_is_by_analogy": true}], "energy_above_that_mixture_meV_per_atom": 37}, "notes_on_the_results": {"notes": ["The relaxed crystal is itself among the listed phases, one from Alexandria.", "Weak moments appear on a coarse mesh of k-points, but not on the finest."]}, "run_times": {"relaxation_and_ground_state": ["The learned potential PET-MAD, first guess at the structure, which DFT may not use (24 atoms): 9 s on 4 vCPUs (AMD EPYC).", "r²SCAN single point (24 atoms, 24 k-points, spin-polarised): 48 s on 4 vCPUs (Intel Xeon).", "r²SCAN single point, 13 runs: from 9 s (24 atoms, 99 k-points, light settings) to 2.1 min (24 atoms, 216 k-points, spin-polarised) on 16 vCPUs, summing to 11 min.", "r²SCAN relaxation, 3 runs (24 atoms): from 44 s to 91 s (both of those: 108 k-points, spin-polarised, 5 steps) on 16 vCPUs, summing to 3.2 min.", "r²SCAN single point with band energies (24 atoms, 108 k-points, bands at 120 k-points): 19 s on 16 vCPUs (AMD EPYC).", "r²SCAN single point with density of states (24 atoms, 81 k-points, 648-point k-mesh for the density of states): 21 s on 16 vCPUs (AMD EPYC).", "r²SCAN+SOC single point with density of states (24 atoms, 81 k-points, 648-point k-mesh for the density of states): 74 s on 16 vCPUs (AMD EPYC).", "Together these used 4.4 vCPU-hours."]}}